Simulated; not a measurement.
{"formula": "K2PtS2", "space_group": "Immm", "property": "lattice thermal conductivity", "of": {"temperature_K": 300}, "method": {"name": "the phonons' Boltzmann equation with three-phonon, four-phonon and isotope scattering, and wave-like tunnelling between branches, on forces from r²SCAN", "program": "Our DFT code, phono3py 4.13 and FourPhonon 1.3, with our own scripts for the force constants", "known_error": "In our test of r²SCAN near 300 K on 44 crystals that are bonded in three dimensions, it lay typically 13% above single crystals' measured values and 50% above polycrystals', and one in ten was off by a factor of 2."}, "notes": ["The conductivity is a mean over directions, for the perfect lattice as it is at 0 K, whether or not that survives to this temperature.", "The force constants were fitted to the forces in 138 randomly displaced supercells, with Born charges found by perturbation theory in our DFT code with r²SCAN.", "The strongest bonds set the cubic forces' share, which says little of a loosely held atom.", "The carriers' medians are weighted by the heat that each mode carries, and that of the free path needn't be the product of the other two. These medians follow whichever modes still carry the heat, so more scattering can raise them.", "The carriers' speed along a direction is only its part that way, and the figures that name no direction are of the mean.", "Branches are counted from the lowest at each wavevector.", "The phonons' mesh has 2,926 wavevectors, and a listed mode's share of the heat is that of all its equivalent wavevectors together. The modes nearest Γ also stand for the longer waves that the mesh misses, so their shares, and those of the lowest frequencies, depend on the mesh.", "Tunnelling between branches is in the conductivity, and is left out of the shares of the heat and of the medians.", "Wavevectors q are in the reciprocal axes of the conventional cell.", "The values leave out spin–orbit coupling.", "The remaining notes are on the crystal's structure and ground state.", "The gap in r²SCAN is typically 20 to 30% too narrow, by our tests."], "structure": {"cell": {"a": 3.617, "b": 7.106, "c": 9.402}, "sites": [["K", "4i", 0, 0, 0.3069], ["Pt", "2b", 0, 0.5, 0.5], ["S", "4g", 0, 0.2163, 0]], "relaxed_in": "r²SCAN", "starting_structure": "a measured one from the Crystallography Open Database"}, "values": {"conductivity_W_per_m_K": 3.9, "conductivity_by_axis_W_per_m_K": {"a": 8.0, "b": 1.8, "c": 1.8}, "isotopically_pure_conductivity_W_per_m_K": 3.9, "conductivity_in_100_nm_grains_W_per_m_K": 2.9, "conductivity_by_axis_within_one_100_nm_grain_W_per_m_K": {"a": 6.3, "b": 1.2, "c": 1.3}, "frequency_below_which_heat_is_carried_in_100_nm_grains_cm-1": {"50%": 74, "90%": 143}, "percent_of_heat_by_the_lowest_three_branches_in_100_nm_grains": 63, "lattice_thermal_diffusivity_mm2_per_s": 2.4, "isochoric_heat_capacity_MJ_per_m3_K": 1.6, "heat_carriers": {"median_free_path_nm": 16, "median_speed_km_per_s": 2.3, "median_lifetime_ps": 6.5, "percent_of_heat_capacity_that_carries_half_the_heat": 2.9}, "heat_carriers_along_the_best_direction": {"median_speed_km_per_s": 2.4, "median_lifetime_ps": 5.6, "percent_of_heat_capacity_that_carries_half_the_heat": 2.7}, "heat_carriers_along_the_worst_direction": {"median_speed_km_per_s": 1.4, "median_lifetime_ps": 13, "percent_of_heat_capacity_that_carries_half_the_heat": 0.5}, "frequency_below_which_heat_is_carried_cm-1": {"50%": 61, "90%": 130}, "percent_of_heat_by_frequency_cm-1": {"0 to 20": 10, "20 to 40": 21, "40 to 60": 17, "60 to 80": 16, "80 to 100": 10, "100 to 120": 12, "120 to 140": 6, "140 to 160": 4, "over 160": 5}, "percent_of_heat_by_branch": {"1": 17, "2": 26, "3": 27, "4": 7, "5": 3, "6": 6, "7 to 15": 14}, "modes_that_carry_the_most_heat": [{"branch": 3, "at": "q = (1/19, 0, 0)", "equivalent_wavevectors": 2, "frequency_cm-1": 26, "speed_km_per_s": 5.4, "lifetime_ps": 81, "percent_of_heat": 2.9}, {"branch": 3, "at": "q = (1/19, 0, 1/7)", "equivalent_wavevectors": 4, "frequency_cm-1": 29, "speed_km_per_s": 4.8, "lifetime_ps": 39, "percent_of_heat": 1.9}, {"branch": 2, "at": "q = (0, 1/11, 1/7)", "equivalent_wavevectors": 4, "frequency_cm-1": 15, "speed_km_per_s": 2.2, "lifetime_ps": 140, "percent_of_heat": 1.4}, {"branch": 3, "at": "q = (0, 1/11, 0)", "equivalent_wavevectors": 2, "frequency_cm-1": 15, "speed_km_per_s": 3.5, "lifetime_ps": 100, "percent_of_heat": 1.4}, {"branch": 3, "at": "q = (1/19, 1/11, 1/7)", "equivalent_wavevectors": 8, "frequency_cm-1": 32, "speed_km_per_s": 4.4, "lifetime_ps": 15, "percent_of_heat": 1.1}, {"branch": 3, "at": "q = (0, 0, 1/7)", "equivalent_wavevectors": 2, "frequency_cm-1": 19, "speed_km_per_s": 3.6, "lifetime_ps": 61, "percent_of_heat": 1.0}, {"branch": 3, "at": "q = (1/19, 1/11, 0)", "equivalent_wavevectors": 4, "frequency_cm-1": 30, "speed_km_per_s": 4.9, "lifetime_ps": 21, "percent_of_heat": 1.0}, {"branch": 2, "at": "q = (1/19, 0, 1/7)", "equivalent_wavevectors": 4, "frequency_cm-1": 19, "speed_km_per_s": 2.8, "lifetime_ps": 52, "percent_of_heat": 0.9}], "heat_capacity_weighted_anharmonic_linewidth_percent_of_frequency": 2.0, "cubic_forces_at_classical_thermal_displacements_percent_of_harmonic": 20, "four_phonon_percent_of_heat_carrying_phonons_scattering": 12, "tunnelling_percent_of_conductivity": 3}, "ground_state": {"method": "r²SCAN", "program": "our DFT code", "energy_above_hull_meV_per_atom": 0, "magnetic_order": "none"}, "notes_on_the_results": {"notes": ["The conductivity would be 17% higher without four-phonon scattering, and 4% lower in the relaxation-time approximation.", "Our own correction for the longest sound waves, which phono3py's mesh samples poorly, gives 7% of the conductivity.", "The grains' walls are taken to scatter every phonon. The conductivity in grains includes 0.10 W/(m K) of tunnelling, which was calculated again with the walls' scattering added to the modes' widths. The values by axis within one grain include tunnelling.", "By the fitted force constants, the lowest optical mode at Γ is 90 cm⁻¹, moving the atoms mostly along a, with 100% of its kinetic energy on K; and the lowest mode of the waves that double the cell, at the zone-boundary point q = (0, 0, 1), is 41 cm⁻¹, moving the atoms mostly along a, with 69% of its kinetic energy on Pt and 22% on S. A mode can be low because its atoms are heavy, so these shares needn't show which atom is held most loosely.", "A separate calculation of its harmonic spectrum, by frozen waves, found no imaginary mode at its own wavevectors.", "The remaining notes are on the crystal's structure and ground state.", "An estimate puts this formula's other structure higher. It rests on a stored DFT result in VASP's r²SCAN+D3, shifted by a fit to the scale of our DFT code's r²SCAN. Only the shift depends on a structure that a learned potential relaxed."]}, "run_times": {"this_property": ["Drawing of randomly displaced supercells: 1 s on 4 vCPUs (AMD EPYC).", "Our DFT code, r²SCAN single point, 138 runs: from 10 s (20 atoms, 12 k-points) to 31 s (30 atoms, 12 k-points) on 4 vCPUs (AMD EPYC), summing to 43 min.", "Our DFT code, r²SCAN single point, 4 runs (30 atoms): from 13 s (24 k-points) to 16 s (3×3×3 k-mesh) on 16 vCPUs (AMD EPYC), summing to 61 s.", "Our DFT code, r²SCAN DFPT permittivity and Born charges with their ground state (5 atoms, 135 k-points, further k-points of its own for the field's response): 33 s on 4 vCPUs (AMD EPYC).", "phono3py and FourPhonon, phonon Boltzmann transport with three-phonon scattering and randomly sampled four-phonon processes, after a fit of force constants to given forces (5 atoms, 2,926 three-phonon q-points): 6.3 min on 16 vCPUs (AMD EPYC).", "Together these used 4.9 vCPU-hours."]}}